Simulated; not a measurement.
{"material": "amorphous SiO₂/largely crystalline HfO₂ with an oxide layer of 75% Dy and 25% Ca", "family": "dipole layers between amorphous silica and largely crystalline hafnia", "design": {"dopant": "Ca", "codopant": "Dy", "share": 75}, "added_cations_1e14_per_cm2": {"Ca": 1.81, "Dy": 5.44}, "method": "Learned potentials made this structure. NEP89 quenched the two films, and PET-MAD relaxed them, and then, with every mass set to 25 u, melted the middle of the stack at 5000 K, held it at 3200 K for 4.5 ps, cooled it to 1400 K in 9 ps and then to 100 K, and relaxed it. r²SCAN in our DFT code at 500 eV (PAW, Γ point, dipole correction) then relaxed it for up to 12 steps, towards 0.12 eV/Å. Atoms tagged 0 stayed where the potentials put them, and those tagged 2 moved as one body. The undoped stacks' and crystalline oxides' values were calculated beforehand in our DFT code, with the same PAW files. A threshold shift is the vacuum step of a blank, which is the same stack with a layer of HfO₂, less this stack's. The learned potential is poor for open 4f shells, so it melted Y in place of Dy, and only the DFT relaxation tells the two apart. There Dy is trivalent, with its 4f electrons held in the core, so their levels are left out of the gap.", "check_against_measurements": "This method missed its check: for six elements, differences between mean shifts were 0.32 V off, where 0.25 was allowed and predicting no change gives 0.44. That supports a large change's direction, and not its size. The other quantities are unchecked. No measured shift was compared for Ca. Measured with Dy alone, in other stacks: about −0.25 V from a 1 nm cap, of which an unknown share reached the interface (Van Elshocht et al., Journal of Vacuum Science and Technology B 27, 209, 2009).", "limits": "There is no silicon channel, gate metal or fixed charge, and the layer was put at the interface by hand. The potentials have no explicit long-range electrostatics. PET-MAD's energies favour large dipoles more than r²SCAN's do, so it probably exaggerates differences between layers. The slab's free faces can set its gap. The melt's height is fixed by an assumed volume for each oxide, which the added thickness mostly repeats.", "note": "This is one small glass. Its step scatters from glass to glass by 0.6 to 1.2 V, depending on the layer, so only the mean of many is a prediction. A state's shares are as our DFT code divides it among the atoms, and another division would give other shares.", "caution": "Some of these results are doubtful; see the notes after them.", "zero_of_the_shifts": "The blank only adds HfO₂ to HfO₂, which should shift nothing, yet its vacuum step lies 0.26 ± 0.05 V from that of the stack with no layer, for an unknown cause. So the zero of these shifts is unsure by about that much, and those from the blank were mostly more negative than the measured ones.", "threshold_shift_of_all_cells_V": {"mean": -0.595, "standard_error": 0.078, "cells": 128, "mean_from_the_stack_with_no_layer": -0.33}, "r2SCAN": {"vacuum_step_hafnia_less_silica_eV": -0.966, "slab_gap_eV": 3.632, "highest_filled_state_shares": {"O": 0.93, "Si": 0.0, "Hf": 0.01, "Dy": 0.04, "Ca": 0.01}, "lowest_empty_state_shares": {"O": 0.39, "Si": 0.0, "Hf": 0.61, "Dy": 0.0, "Ca": 0.0}, "threshold_shift_V": -0.94, "largest_force_left_eV_per_angstrom": 0.163, "dopants": {"Ca": {"effective_coordination_number": 4.48, "oxygen_bond_angstrom": 2.333, "share_of_its_oxygens_on_Si": 0.4, "share_of_its_oxygens_on_Hf": 0.6}, "Dy": {"effective_coordination_number": 5.07, "oxygen_bond_angstrom": 2.254, "share_of_its_oxygens_on_Si": 0.43, "share_of_its_oxygens_on_Hf": 0.52}}, "Si_O_Si_bridges": 44, "oxygens_on_one_Si": 8, "O_O_bonds": 0}, "structure_from_the_learned_potentials": {"cell_angstrom": [10.5, 10.5, 29.0], "elements": "O O O O O Si O Si O O O O Si O Si O Si O Si O O O O Si O Si Si Si O Si O O O Si O Si Si O Si Si O O Si O O Si O Si O O O O O O O Si Si O O O O Si O O O O O O Si O O Si O Hf O O O O Hf Hf O O Hf O O Hf O O Hf O Hf O O O O O Hf O Hf O O O O O O O Hf O O O Hf Hf Hf O O Hf O Hf Hf O O O Hf Hf Hf O O O O O O Hf Hf Hf O O Hf O O O O O O Hf O O Dy Dy O Ca O O O O Ca O Dy Dy Dy O Dy O O", "tags": "0001011101010110011000000001011011100000001011011100110001011111101111011222212112112211212122221211222212212112211212122211112221121112111112121111111111111111111", "positions_angstrom": [[1.98, 3.914, 7.983], [7.871, 2.614, 8.1], [5.545, 5.747, 6.605], [4.857, 7.923, 10.284], [4.013, 0.08, 6.024], [0.943, 1.564, 11.99], [4.815, 6.898, 12.728], [1.957, 4.311, 11.316], [9.98, 6.447, 5.223], [9.917, 1.484, 12.627], [4.756, 4.007, 8.372], [5.697, 3.224, 10.993], [0.583, 4.335, 8.712], [6.977, 9.262, 10.196], [2.565, 9.7, 12.246], [0.914, 9.46, 8.962], [7.845, 2.907, 6.485], [1.121, 3.156, 12.137], [1.968, 0.064, 9.563], [8.814, 4.104, 5.964], [8.344, 1.584, 5.65], [6.611, 7.559, 8.282], [1.002, 4.284, 5.569], [5.262, 9.753, 6.641], [1.362, 9.98, 6.448], [8.335, 0.04, 6.172], [10.143, 5.045, 6.063], [8.563, 1.039, 11.79], [5.351, 8.254, 6.017], [5.164, 6.622, 11.163], [2.002, 0.671, 12.858], [2.798, 0.661, 8.276], [8.976, 5.522, 12.411], [8.043, 8.649, 11.288], [6.782, 3.944, 13.508], [9.176, 7.733, 5.861], [5.084, 4.227, 6.803], [10.095, 8.07, 7.158], [2.203, 3.553, 6.394], [0.196, 9.522, 7.513], [6.27, 3.27, 6.235], [4.989, 9.603, 8.228], [6.062, 2.753, 12.605], [9.394, 0.018, 7.427], [8.505, 1.93, 10.465], [4.556, 3.927, 10.023], [2.123, 1.965, 6.09], [4.403, 8.06, 13.888], [7.61, 8.128, 12.729], [8.846, 7.353, 10.567], [6.756, 10.362, 6.512], [8.835, 9.25, 5.243], [1.465, 8.584, 12.379], [7.256, 1.546, 12.592], [10.26, 2.956, 8.885], [2.582, 0.539, 6.677], [6.294, 7.138, 6.734], [2.978, 9.972, 10.682], [7.734, 7.048, 6.053], [3.91, 9.464, 13.166], [8.458, 4.592, 9.927], [8.301, 5.843, 10.977], [8.725, 4.067, 15.79], [2.227, 5.436, 12.423], [1.047, 1.101, 10.444], [10.331, 5.324, 7.665], [3.095, 3.402, 10.543], [0.959, 4.963, 10.164], [8.723, 3.057, 9.376], [4.349, 5.478, 10.436], [3.7, 4.014, 5.986], [5.846, 8.645, 9.232], [0.038, 5.056, 17.977], [1.762, 7.323, 22.25], [5.26, 0.64, 23.777], [0.012, 0.954, 21.951], [5.259, 3.447, 23.715], [3.418, 7.611, 17.904], [8.763, 2.073, 22.244], [5.504, 1.249, 18.345], [1.786, 7.427, 20.13], [1.76, 0.64, 23.772], [3.334, 3.44, 19.651], [3.136, 7.449, 14.649], [5.263, 8.7, 23.723], [5.263, 7.324, 22.254], [1.986, 9.924, 19.503], [4.92, 10.011, 19.222], [3.513, 9.989, 23.349], [0.488, 7.714, 17.908], [0.014, 9.991, 23.347], [8.209, 6.662, 15.545], [3.511, 0.955, 21.957], [8.762, 5.888, 23.774], [5.257, 5.887, 23.777], [7.016, 8.732, 21.772], [1.609, 0.964, 18.242], [0.012, 6.207, 21.955], [8.826, 1.157, 17.904], [5.257, 7.497, 20.127], [1.76, 5.887, 23.77], [3.511, 6.207, 21.954], [1.758, 3.447, 23.71], [7.011, 6.208, 21.962], [1.689, 4.685, 19.912], [3.505, 3.477, 21.76], [0.009, 4.736, 23.339], [5.385, 1.612, 16.392], [0.011, 8.727, 21.769], [6.41, 4.924, 18.211], [10.409, 3.708, 19.569], [3.508, 4.737, 23.341], [5.26, 2.073, 22.248], [8.78, 2.306, 20.071], [8.811, 4.888, 19.941], [7.013, 9.99, 23.353], [5.317, 2.591, 20.001], [1.76, 2.072, 22.241], [6.864, 8.71, 19.505], [1.765, 8.698, 23.718], [8.76, 3.449, 23.714], [0.007, 3.478, 21.756], [1.799, 6.072, 18.42], [5.175, 6.317, 17.54], [0.117, 8.704, 19.585], [7.286, 0.032, 18.759], [7.01, 3.481, 21.762], [7.012, 0.958, 21.963], [8.763, 8.699, 23.726], [0.079, 7.628, 14.997], [5.246, 5.438, 15.747], [7.01, 4.738, 23.346], [7.272, 3.783, 19.685], [3.542, 8.656, 19.645], [8.728, 8.018, 19.989], [8.766, 0.641, 23.774], [9.974, 5.745, 16.07], [1.688, 2.204, 20.095], [3.703, 5.04, 18.438], [10.217, 10.355, 18.598], [0.079, 2.323, 17.978], [3.52, 8.731, 21.767], [0.382, 5.049, 14.409], [8.763, 7.326, 22.255], [4.78, 2.203, 13.351], [8.92, 9.999, 11.515], [2.725, 5.034, 14.738], [6.639, 3.646, 16.134], [7.212, 2.523, 18.021], [7.678, 8.867, 15.849], [6.693, 6.057, 11.231], [2.687, 3.074, 15.338], [8.556, 0.409, 16.201], [5.725, 8.191, 14.765], [9.349, 3.568, 13.718], [1.791, 6.013, 16.412], [3.626, 1.341, 15.012], [0.363, 6.843, 13.018], [6.933, 6.326, 13.888], [6.519, 7.858, 17.744], [1.738, 8.343, 16.139], [3.47, 1.927, 18.292], [2.187, 0.049, 16.522]]}, "structure_after_r2SCAN": {"cell_angstrom": [10.5, 10.5, 29.0], "elements": "O O O O O Si O Si O O O O Si O Si O Si O Si O O O O Si O Si Si Si O Si O O O Si O Si Si O Si Si O O Si O O Si O Si O O O O O O O Si Si O O O O Si O O O O O O Si O O Si O Hf O O O O Hf Hf O O Hf O O Hf O O Hf O Hf O O O O O Hf O Hf O O O O O O O Hf O O O Hf Hf Hf O O Hf O Hf Hf O O O Hf Hf Hf O O O O O O Hf Hf Hf O O Hf O O O O O O Hf O O Dy Dy O Ca O O O O Ca O Dy Dy Dy O Dy O O", "tags": "0001011101010110011000000001011011100000001011011100110001011111101111011222212112112211212122221211222212212112211212122211112221121112111112121111111111111111111", "positions_angstrom": [[1.98, 3.914, 7.983], [7.871, 2.614, 8.1], [5.545, 5.747, 6.605], [4.693, 7.782, 10.108], [4.013, 0.08, 6.024], [0.841, 1.48, 11.964], [4.858, 6.888, 12.607], [1.941, 4.187, 11.266], [9.98, 6.447, 5.223], [9.827, 1.389, 12.611], [4.756, 4.007, 8.372], [5.676, 3.068, 10.835], [0.583, 4.335, 8.712], [6.828, 9.176, 10.272], [2.548, 9.638, 12.143], [0.914, 9.46, 8.962], [7.845, 2.907, 6.485], [1.061, 3.071, 12.099], [1.958, 0.07, 9.548], [8.814, 4.104, 5.964], [8.344, 1.584, 5.65], [6.611, 7.559, 8.282], [1.002, 4.284, 5.569], [5.262, 9.753, 6.641], [1.362, 9.98, 6.448], [8.335, 0.04, 6.172], [10.143, 5.045, 6.063], [8.491, 0.968, 11.722], [5.351, 8.254, 6.017], [5.095, 6.548, 11.053], [1.902, 0.56, 12.809], [2.798, 0.661, 8.276], [8.846, 5.482, 12.319], [8.008, 8.606, 11.26], [6.746, 3.729, 13.313], [9.176, 7.733, 5.861], [5.084, 4.227, 6.803], [10.095, 8.07, 7.158], [2.203, 3.553, 6.394], [0.196, 9.522, 7.513], [6.27, 3.27, 6.235], [4.989, 9.603, 8.228], [5.98, 2.582, 12.429], [9.394, 0.018, 7.427], [8.506, 2.027, 10.52], [4.503, 3.822, 9.985], [2.123, 1.965, 6.09], [4.373, 7.983, 13.755], [7.618, 8.088, 12.7], [8.839, 7.344, 10.516], [6.756, 10.362, 6.512], [8.835, 9.25, 5.243], [1.508, 8.471, 12.147], [7.077, 1.292, 12.427], [10.26, 2.956, 8.885], [2.582, 0.539, 6.677], [6.294, 7.138, 6.734], [3.02, 10.022, 10.63], [7.734, 7.048, 6.053], [3.866, 9.424, 13.101], [8.467, 4.628, 9.813], [8.23, 5.843, 10.875], [8.293, 4.529, 15.37], [2.228, 5.326, 12.343], [0.983, 1.058, 10.415], [10.331, 5.324, 7.665], [3.04, 3.258, 10.474], [0.948, 4.938, 10.17], [8.723, 3.077, 9.362], [4.256, 5.33, 10.506], [3.7, 4.014, 5.986], [5.77, 8.591, 9.224], [-0.126, 5.025, 17.642], [1.555, 7.239, 21.83], [5.053, 0.556, 23.357], [-0.195, 0.87, 21.531], [5.052, 3.363, 23.295], [3.254, 7.567, 17.548], [8.556, 1.989, 21.824], [5.336, 1.148, 17.962], [1.578, 7.389, 19.719], [1.553, 0.557, 23.352], [3.152, 3.342, 19.239], [3.108, 7.331, 14.463], [5.056, 8.616, 23.303], [5.056, 7.24, 21.834], [1.78, 9.861, 19.052], [4.808, 9.957, 18.973], [3.306, 9.905, 22.929], [0.262, 7.626, 17.48], [-0.193, 9.907, 22.927], [8.229, 7.109, 15.459], [3.304, 0.871, 21.537], [8.555, 5.804, 23.354], [5.05, 5.803, 23.357], [6.809, 8.648, 21.352], [1.41, 0.921, 17.816], [-0.195, 6.123, 21.535], [8.648, 1.179, 17.491], [5.04, 7.41, 19.724], [1.553, 5.803, 23.35], [3.304, 6.124, 21.534], [1.551, 3.364, 23.29], [6.804, 6.124, 21.542], [1.516, 4.595, 19.563], [3.298, 3.393, 21.34], [-0.198, 4.652, 22.919], [5.225, 1.372, 16.021], [-0.196, 8.644, 21.349], [6.173, 4.852, 17.888], [10.226, 3.654, 19.179], [3.301, 4.653, 22.921], [5.054, 1.989, 21.828], [8.579, 2.211, 19.634], [8.614, 4.801, 19.551], [6.806, 9.906, 22.933], [5.121, 2.506, 19.615], [1.554, 1.988, 21.821], [6.654, 8.639, 19.098], [1.558, 8.614, 23.298], [8.554, 3.365, 23.293], [-0.2, 3.394, 21.336], [1.636, 6.002, 18.104], [4.992, 6.24, 17.185], [-0.091, 8.662, 19.13], [7.114, -0.151, 18.061], [6.803, 3.398, 21.342], [6.805, 0.874, 21.543], [8.556, 8.616, 23.306], [0.098, 7.619, 14.598], [5.154, 5.338, 15.393], [6.803, 4.654, 22.926], [7.062, 3.719, 19.294], [3.36, 8.627, 19.261], [8.538, 7.986, 19.562], [8.56, 0.557, 23.354], [9.865, 5.963, 15.82], [1.488, 2.119, 19.669], [3.501, 4.955, 18.05], [10.017, 10.275, 18.054], [-0.102, 2.307, 17.557], [3.314, 8.647, 21.347], [0.248, 5.039, 14.217], [8.556, 7.243, 21.835], [4.634, 2.159, 13.144], [8.896, 9.965, 11.34], [2.584, 4.933, 14.549], [6.406, 3.487, 15.691], [6.982, 2.466, 17.636], [7.401, 9.194, 15.609], [6.631, 6.061, 10.977], [2.526, 2.977, 15.196], [8.359, 0.857, 15.655], [5.647, 8.147, 14.678], [9.255, 3.537, 13.62], [1.647, 6.004, 16.12], [3.427, 1.239, 14.729], [0.336, 6.73, 12.708], [7.015, 6.29, 13.952], [6.299, 7.754, 17.406], [1.683, 8.309, 15.813], [3.308, 1.815, 17.907], [2.032, -0.003, 16.144]]}, "notes_on_the_results": {"known_limit": "Where our DFT code holds a lanthanide's 4f shell in the core, it uses pslibrary's PAW files with an added f projector. That projector was set by agreement with VASP, so a repeat in VASP isn't wholly independent. "}, "run_times": ["melt and quench of 2 cells with the learned potential PET-MAD, 64 runs (163 atoms): 2,611 to 8,496 s each on 4 vCPUs (AMD EPYC, Intel Xeon).", "r²SCAN relaxation in our DFT code, 128 runs (163 atoms): 133 to 1,072 s each on 16 vCPUs (AMD EPYC, Intel Xeon).", "HSE06 single point in our DFT code, 4 runs (163 atoms): 507 to 1,267 s each on 16 vCPUs (AMD EPYC, Intel Xeon)."]}